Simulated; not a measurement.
{"formula": "Hf4GePN2", "space_group": "P-6m2", "property": "electric field gradients and quadrupole couplings", "method": {"name": "r²SCAN", "program": "dft", "known_error": "In our tests on 74 crystals, 83 quadrupole couplings of various elements lay typically 10% from the measured ones, and within 25% four times in five, though small ones can be far off."}, "notes": ["The gradients are for atoms at rest. Vzz is the tensor's principal value of largest size. A coupling is the size of eQVzz/h, for the isotope's tabulated quadrupole moment Q (Stone, IAEA, INDC(NDS)-0833, 2021). A site's number counts its element's sites in the structure's order.", "Spin–orbit coupling is left out, which can move the gradients at and beside Hf. In our tests it moved some heavy elements' by next to nothing, and Bi's in Bi₂Se₃ by over half."], "caution": "Some of these results are doubtful; see the notes after them.", "structure": {"cell": {"a": 3.312, "c": 12.556}, "sites": [["Hf", "2g", 0, 0, 0.3595], ["Hf", "2h", "1/3", "2/3", 0.1647], ["Ge", "1a", 0, 0, 0], ["P", "1d", "1/3", "2/3", 0.5], ["N", "2i", "2/3", "1/3", 0.2603]], "relaxed_in": "r²SCAN", "starting_structure": "a calculated one from the Open Quantum Materials Database"}, "values": {"sites": {"Hf1": {"Vzz_1e21_V_per_m2": -2.9, "asymmetry": 0.0, "isotope": "177Hf", "quadrupole_coupling_size_MHz": 236, "highest_NQR_line_MHz": 50.7}, "Hf2": {"Vzz_1e21_V_per_m2": 1.44, "asymmetry": 0.0, "isotope": "177Hf", "quadrupole_coupling_size_MHz": 117, "highest_NQR_line_MHz": 25.1}, "Ge": {"Vzz_1e21_V_per_m2": -15.1, "asymmetry": 0.0, "isotope": "73Ge", "quadrupole_coupling_size_MHz": 71.4, "highest_NQR_line_MHz": 11.9}, "P": {"Vzz_1e21_V_per_m2": 0.79, "asymmetry": 0.0}, "N": {"Vzz_1e21_V_per_m2": -0.24, "asymmetry": 0.0, "Vzz_axis": "along c", "isotope": "14N", "quadrupole_coupling_size_MHz": 0.121, "highest_NQR_line_MHz": 0.091}}}, "ground_state": {"method": "r²SCAN", "program": "dft", "energy_above_hull_meV_per_atom": 124, "magnetic_order": "none"}, "notes_on_the_results": {"notes": ["By Löwdin's projections, N's p orbital along the axis of Vzz holds 1.40 electrons, and the two across it 1.39 each on average. These counts move charge from anions to cations, so they compare only between sites with like neighbours, and to about 0.03 electron. In our tests an imbalance of under 0.2 electron followed the gradient poorly.", "At Hf1, Hf2, Ge and P, a coarser mesh of k-points may change the gradient by up to a quarter, or by 0.04 × 10²¹ V/m² where it is small."]}, "run_times": {"this_property": ["r²SCAN single point with electric field gradients (8 atoms, 4,375 k-points): 28 s on 16 vCPUs (Intel Xeon).", "r²SCAN single point with electric field gradients (8 atoms, 1,805 k-points): 29 s on 4 vCPUs (AMD EPYC).", "r²SCAN single point (8 atoms, 900 k-points): 27 s on 4 vCPUs (AMD EPYC).", "Together these used 11 vCPU-minutes."]}}